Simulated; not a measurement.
{"formula": "Sc3MgCo", "space_group": "P2_1/m", "property": "plasma frequency and Fermi velocity", "method": {"name": "r²SCAN", "program": "The DFT code and BoltzTraP2 26.3.1", "known_error": "In our tests on 28 metals, its plasma frequencies missed the measured ones by 13% in the median and were mostly too high, most of all in the magnets Fe and FeSn, at 1.7 and 2.6 times the measured."}, "notes": ["BoltzTraP2 interpolated the bands from 750 irreducible k-points. The sums over the Fermi surface are at 300 K, without spin–orbit coupling. The plasma frequency is Drude's, unscreened. All electrons are taken to have one mean free path λ, which isn't calculated. Correlations that make electrons heavier are left out.", "These are the figures of the magnetic order that is given, and can change much with that order.", "The remaining notes are on the crystal's structure and ground state.", "r²SCAN puts the magnetic metals Cr, Fe and Co too low in energy beside many of their compounds, so one that has been made can seem unstable, most of all where that element is among its competing phases.", "r²SCAN can give a metal moments that are too large, or that the real one lacks, and can choose the wrong order."], "caution": "The crystal's structure or ground state is in some doubt; see the notes after the results.", "values": {"plasma_frequency_eV": 1.83, "rms_fermi_velocity_1e5_m_per_s": 1.93, "resistivity_times_mean_free_path_1e-16_ohm_m2": 31.0, "lowest_plasma_frequency_eV": 1.64, "highest_plasma_frequency_eV": 1.96, "resistivity_times_mean_free_path_along_best_axis_1e-16_ohm_m2": 26.3, "resistivity_times_mean_free_path_along_worst_axis_1e-16_ohm_m2": 38.0, "spin_polarisation_of_current_percent": 33}, "structure": {"cell": {"a": 8.211, "b": 3.326, "c": 8.83, "beta": 116.51}, "sites": [["Sc", "2e", 0.0207, 0.25, 0.1755], ["Sc", "2e", 0.6405, 0.25, 0.788], ["Sc", "2e", 0.7848, 0.25, 0.459], ["Mg", "2e", 0.3217, 0.25, 0.8869], ["Co", "2e", 0.3842, 0.25, 0.4392]], "relaxed_in": "r²SCAN", "starting_structure": "a calculated one from the Alexandria database"}, "ground_state": {"method": "r²SCAN", "program": "dft", "energy_above_hull_meV_per_atom": 136, "magnetic_order": "ferromagnetic", "kind_of_order_is_decided_in_this_method": false}, "notes_on_the_results": {"notes": ["The plasma frequency is 1.96 eV along b, 1.88 at 13° from c and 1.64 at 13° from the normal to the bc plane, with a root mean square of 1.83.", "The resistivity times λ is 26.3 × 10⁻¹⁶ Ω m² along b, 30.9 at 12° from the normal to the ab plane and 38.0 at 12° from a, with a harmonic mean of 31.0.", "The mean plasma frequency is 1.49 eV for the majority spin and 1.06 eV for the minority spin, which add in squares. In these sums the two spins have 0.52 and 0.22 states per eV and atom, with root-mean-square velocities of 1.88 and 2.05 × 10⁵ m/s. With one relaxation time, the current's spin polarisation is 33%, in favour of the majority spin.", "The remaining notes are on the crystal's structure and ground state.", "The magnetic order is undecided, since the lowest states are too close to rank with confidence."]}, "run_times": {"this_property": ["r²SCAN single point with band energies, 5 runs (10 atoms, 432 k-points, spin-polarised): from 38 s (bands at 750 k-points) to 93 s (bands at 320 k-points) on 16 vCPUs, summing to 4.6 min.", "BoltzTraP2, band interpolation and Boltzmann transport, 3 runs (10 atoms): from 4 s (15 bands, 112 irreducible k-points) to 6 s (15 bands, 750 irreducible k-points) on 4 vCPUs (AMD EPYC), summing to 14 s.", "Together these used 74 vCPU-minutes."]}}